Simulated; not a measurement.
{"formula": "SrMg2MnSe4", "space_group": "Cmcm", "property": "orbital make-up of the electronic states", "method": {"name": "r²SCAN, with Löwdin's projections of the states", "program": "our DFT code", "known_error": "In our tests on 61 crystals, our DFT code and VASP agreed within 0.05 eV on a centre and 1 point on a share nine times in ten, but another choice of orbitals often changes a share by 10 to 60% of itself, and typically moves a centre by 0.1 eV, or by 0.3 for an early metal's d and 0.7 for a metal's p."}, "notes": ["Our DFT code projects the states on free atoms' orbitals, made orthogonal by Löwdin's method, and our own script averages over energy, so counts and shares are approximate.", "A shell's centre is the mean energy of the middle 80% of its filled states, over all its element's atoms, and its marks are the means around their 10% and 90% points. Its count includes its share of the bonds, so a formally empty shell has one too.", "Energies are from the valence-band top, and states are counted down to −12 eV, or −17 for Se 4p. A shell may have gaps between its marks, so its centre is a mean and needn't be a level. Weight in a distant band can pull a mark far out, and the centre too.", "The shares of the highest filled and the lowest empty state are means over any states that are degenerate with them. Those within 0.3 eV can differ, since a flatter band nearby can outweigh that state.", "The rest of the states lies in shells that aren't named, such as most elements' outer s, or in no orbital, as between the atoms. Most metals' empty p shells aren't projected on, so their neighbours' counts and shares take in part of that weight.", "The empty d shell of Sr is projected on for the shares, and not for the counts.", "The d shell of Sr is wide enough to take in part of the neighbours' states, so its weight in the filled states can be too high.", "These states are calculated without spin–orbit coupling, which would split Se 4p.", "The remaining notes are on the crystal's structure and ground state.", "r²SCAN can choose the wrong magnetic order, or give one to a crystal that really has none."], "caution": "The crystal's structure or ground state is in some doubt; see the notes after the results.", "structure": {"cell": {"a": 4.023, "b": 13.53, "c": 13.909}, "sites": [["Sr", "4c", 0, 0.1265, 0.25], ["Mg", "8f", 0, 0.3747, 0.0497], ["Mn", "4c", 0, 0.8504, 0.25], ["Se", "4a", 0, 0, 0], ["Se", "4c", 0, 0.4543, 0.25], ["Se", "8f", 0, 0.2621, 0.611]], "relaxed_in": "r²SCAN", "starting_structure": "a calculated one from the Alexandria database"}, "values": {"filled_shells": {"Mn 3d": {"electrons_per_atom": 5.4, "centre_eV": -2.63, "lower_mark_eV": -4.0, "upper_mark_eV": -0.7}, "Se 4p": {"electrons_per_atom": 5.3, "centre_eV": -2.25, "lower_mark_eV": -4.2, "upper_mark_eV": -0.6}}, "shares_within_0.3_eV_of_the_valence_band_top_percent": {"Se 4p": 76, "Mn 3d": 19, "Sr 4d": 2, "the rest": 3}, "shares_within_0.3_eV_of_the_conduction_band_bottom_percent": {"Mn 3d": 59, "Sr 4d": 20, "Se 4p": 5, "the rest": 16}, "shares_of_the_highest_filled_state_percent": {"Se 4p": 83, "Mn 3d": 14, "Sr 4d": 1, "the rest": 3}, "shares_of_the_lowest_empty_state_percent": {"Mn 3d": 44, "Sr 4d": 35, "Se 4p": 4, "the rest": 17}}, "ground_state": {"method": "r²SCAN", "program": "our DFT code", "energy_above_hull_meV_per_atom": 92, "magnetic_order": "antiferromagnetic"}, "notes_on_the_results": {"notes": ["The remaining notes are on the crystal's structure and ground state.", "Without a U, the gap in r²SCAN of a compound with moments on an open d shell can be several times too narrow."]}, "run_times": {"this_property": ["Our DFT code, r²SCAN single point with density of states, 2 runs (32 atoms, 48 k-points, 256-point k-mesh for the density of states, spin-polarised): 3.3 to 3.9 min each on 16 vCPUs (AMD EPYC).", "Of these, the runs added for the analysis of the shells (methods run: r²SCAN) used 52 vCPU-minutes.", "Of these, the runs added for the analysis of the band edges (methods run: r²SCAN) used 62 vCPU-minutes.", "A calculation may also rest on runs that weren't added for it."]}}